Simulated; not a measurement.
{"material": "amorphous SiO₂/largely crystalline HfO₂ with an oxide layer of 50% P and 50% W", "family": "dipole layers between amorphous silica and largely crystalline hafnia", "design": {"dopant": "W", "codopant": "P", "share": 50}, "added_cations_1e14_per_cm2": {"P": 3.63, "W": 3.63}, "method": "Learned potentials made this structure. NEP89 quenched the two films, and PET-MAD relaxed them, and then, with every mass set to 25 u, melted the middle of the stack at 5000 K, held it at 3200 K for 4.5 ps, cooled it to 1400 K in 9 ps and then to 100 K, and relaxed it. r²SCAN at 500 eV (PAW, Γ point, dipole correction) then relaxed it for up to 12 steps, towards 0.12 eV/Å. Atoms tagged 0 stayed where the potentials put them, and those tagged 2 moved as one body. The undoped stacks' and crystalline oxides' values were calculated beforehand in the DFT code, with the same PAW files. A threshold shift is the vacuum step of a blank, which is the same stack with a layer of HfO₂, less this stack's. In trials with P alone, no chain of bonds joined the silica to the hafnia in 3 of 16 cells. The shift of such a cell is that of two separate faces with the oxide between them, and not of a bonded gate stack.", "check_against_measurements": "This method missed its check: for six elements, differences between mean shifts were 0.32 V off, where 0.25 was allowed and predicting no change gives 0.44. That supports a large change's direction, and not its size. The other quantities are unchecked. No measured shift was compared for P. No measured shift was compared for W.", "limits": "There is no silicon channel, gate metal or fixed charge, and the layer was put at the interface by hand. The potentials have no explicit long-range electrostatics. PET-MAD's energies favour large dipoles more than r²SCAN's do, so it probably exaggerates differences between layers. The slab's free faces can set its gap. The melt's height is fixed by an assumed volume for each oxide, which the added thickness mostly repeats.", "note": "This is one small glass. Its step scatters from glass to glass by 0.6 to 1.2 V, depending on the layer, so only the mean of many is a prediction. A state's shares are as the DFT code divides it among the atoms, and another division would give other shares.", "zero_of_the_shifts": "The blank only adds HfO₂ to HfO₂, which should shift nothing, yet its vacuum step lies 0.26 ± 0.05 V from that of the stack with no layer, for an unknown cause. So the zero of these shifts is unsure by about that much, and those from the blank were mostly more negative than the measured ones.", "threshold_shift_of_all_cells_V": {"mean": -0.335, "standard_error": 0.097, "cells": 124, "mean_from_the_stack_with_no_layer": -0.058}, "r2SCAN": {"vacuum_step_hafnia_less_silica_eV": -0.017, "slab_gap_eV": 2.212, "highest_filled_state_shares": {"Si": 0.0, "O": 0.96, "Hf": 0.04, "W": 0.0, "P": 0.0}, "lowest_empty_state_shares": {"Si": 0.0, "O": 0.38, "Hf": 0.04, "W": 0.58, "P": 0.0}, "threshold_shift_V": -2.125, "largest_force_left_eV_per_angstrom": 0.047, "dopants": {"P": {"effective_coordination_number": 3.98, "oxygen_bond_angstrom": 1.539, "share_of_its_oxygens_on_Si": 0.12, "share_of_its_oxygens_on_Hf": 0.75}, "W": {"effective_coordination_number": 4.45, "oxygen_bond_angstrom": 1.837, "share_of_its_oxygens_on_Si": 0.11, "share_of_its_oxygens_on_Hf": 0.63}}, "Si_O_Si_bridges": 45, "oxygens_on_one_Si": 6, "O_O_bonds": 0}, "structure_from_the_learned_potentials": {"cell_angstrom": [10.5, 10.5, 31.0], "elements": "Si Si O O O Si O Si Si O O Si O O Si O O O O O O Si O O Si Si Si Si O O O Si O O O O Si O Si O O O O O Si O O O Si O O Si O Si O O Si O O O Si O Si O O O O O Si O Si O Hf O Hf O O O O O O O O O Hf Hf Hf Hf O O O O O O O Hf Hf Hf O O O O O Hf Hf O O O O Hf O Hf O O O Hf O Hf Hf O Hf O O Hf O O O O Hf Hf Hf O Hf O O O O O Hf O Hf O O O W O P O O W O P O O O O O O O O O O P O O O W O O P O W O O", "tags": "110100111011100001001011010000100110001000000011011111000101111100111011111111111121212121222112112221222221222212122122121212212121112121111222111111111111111111111111111111", "positions_angstrom": [[6.369, 5.015, 12.942], [5.726, 7.522, 9.709], [6.332, 1.3, 5.416], [5.809, 2.621, 9.851], [5.314, 8.679, 8.623], [4.929, 1.329, 6.269], [4.814, 1.884, 12.051], [7.175, 3.366, 10.409], [0.674, 0.325, 12.525], [9.841, 3.925, 7.143], [8.127, 2.358, 11.272], [8.237, 1.146, 12.348], [2.575, 4.884, 12.981], [1.359, 10.039, 5.662], [8.41, 9.022, 7.61], [3.289, 8.158, 5.843], [5.456, 6.79, 6.639], [6.7, 4.552, 11.418], [3.045, 9.826, 7.855], [9.927, 9.384, 7.181], [4.495, 6.62, 10.226], [8.284, 3.799, 7.604], [3.02, 2.514, 10.24], [9.744, 7.554, 14.124], [10.483, 0.13, 6.308], [10.25, 7.765, 12.58], [7.74, 1.018, 6.19], [6.879, 6.454, 7.334], [4.402, 2.863, 6.35], [0.426, 1.409, 7.178], [0.987, 1.06, 11.1], [3.821, 6.833, 6.622], [3.861, 0.31, 5.579], [6.197, 10.293, 18.013], [9.247, 5.633, 16.125], [8.003, 7.577, 7.005], [0.567, 2.962, 7.569], [3.082, 6.84, 8.1], [1.39, 2.526, 10.508], [7.867, 2.301, 7.177], [8.279, 9.181, 9.202], [9.19, 0.723, 5.436], [6.716, 6.516, 8.953], [3.444, 5.372, 5.995], [4.472, 10.071, 8.629], [1.948, 3.514, 6.995], [7.051, 1.388, 13.452], [4.364, 0.26, 10.091], [2.856, 9.693, 6.225], [0.599, 6.438, 12.115], [9.73, 0.965, 13.009], [3.437, 5.807, 9.294], [6.501, 8.232, 10.916], [5.585, 2.104, 13.442], [8.104, 3.951, 9.196], [0.556, 2.949, 9.187], [3.469, 4.04, 6.945], [0.571, 9.195, 12.451], [7.447, 10.14, 6.972], [4.488, 1.455, 14.454], [3.386, 0.282, 14.185], [1.965, 0.666, 13.494], [1.527, 5.176, 11.727], [9.295, 3.381, 17.872], [3.98, 4.497, 8.45], [5.157, 0.792, 7.803], [2.236, 5.477, 10.303], [7.933, 10.288, 11.549], [4.5, 1.85, 10.483], [7.414, 4.981, 6.909], [7.991, 8.889, 10.78], [9.055, 7.896, 11.478], [6.098, 3.99, 20.365], [5.196, 6.157, 12.964], [7.971, 1.38, 21.461], [6.659, 6.013, 16.337], [2.487, 0.148, 21.685], [9.645, 10.414, 21.98], [7.301, 10.081, 20.962], [2.598, 5.565, 19.952], [7.008, 2.011, 19.451], [9.516, 2.618, 21.893], [2.414, 9.583, 25.576], [5.564, 8.084, 21.842], [2.412, 2.899, 24.05], [5.25, 4.519, 16.594], [5.912, 8.148, 24.056], [6.002, 8.809, 20.056], [4.163, 6.744, 23.57], [6.083, 2.458, 21.827], [9.414, 9.579, 25.58], [7.662, 9.266, 23.763], [2.412, 1.523, 25.523], [8.923, 7.308, 20.825], [5.104, 2.335, 17.229], [4.165, 0.234, 25.148], [9.371, 9.285, 20.377], [0.307, 1.931, 18.347], [2.413, 6.773, 25.525], [0.663, 9.266, 23.76], [0.666, 6.746, 23.569], [1.335, 8.725, 16.384], [0.662, 4.016, 23.757], [5.913, 2.9, 24.05], [7.664, 0.232, 25.149], [2.41, 4.331, 25.577], [7.661, 6.746, 23.57], [2.472, 8.012, 21.79], [4.162, 1.495, 23.566], [7.663, 5.483, 25.149], [0.665, 1.494, 23.564], [9.413, 2.899, 24.05], [4.912, 5.031, 21.35], [5.914, 4.328, 25.579], [4.115, 8.031, 19.723], [4.162, 5.483, 25.151], [7.664, 1.495, 23.566], [2.55, 9.328, 20.164], [0.664, 5.482, 25.148], [9.413, 6.77, 25.523], [0.638, 1.366, 21.486], [4.163, 4.017, 23.762], [1.125, 0.706, 16.941], [9.413, 8.149, 24.054], [9.216, 8.166, 16.649], [4.166, 9.269, 23.759], [9.413, 1.519, 25.519], [1.484, 3.722, 18.464], [2.414, 8.149, 24.053], [3.872, 1.614, 21.487], [0.664, 0.234, 25.146], [1.603, 1.357, 19.676], [3.972, 6.77, 21.362], [0.66, 9.03, 19.711], [5.912, 9.577, 25.584], [3.664, 4.854, 17.808], [9.414, 4.329, 25.577], [4.636, 0.168, 20.023], [7.86, 7.126, 15.004], [4.893, 7.772, 15.452], [0.416, 6.927, 16.309], [5.914, 1.517, 25.517], [7.664, 4.017, 23.76], [5.91, 6.768, 25.525], [8.155, 4.597, 17.248], [8.927, 0.557, 17.04], [8.066, 6.292, 20.04], [6.664, 6.871, 19.76], [3.094, 10.298, 15.708], [5.512, 1.379, 18.671], [8.712, 5.984, 18.665], [2.765, 5.73, 14.274], [6.711, 8.13, 13.576], [6.485, 4.476, 18.362], [7.633, 5.611, 13.719], [2.862, 9.798, 18.096], [4.491, 2.642, 19.76], [3.844, 5.09, 15.137], [2.316, 2.718, 21.92], [4.144, 9.57, 13.371], [5.774, 3.69, 13.751], [1.428, 5.774, 15.02], [2.073, 9.993, 16.834], [1.429, 6.11, 17.788], [7.088, 9.143, 15.74], [7.199, 3.568, 16.151], [4.933, 7.897, 13.768], [3.026, 7.16, 13.785], [0.922, 3.683, 11.571], [2.3, 5.033, 18.57], [9.582, 1.044, 19.78], [8.077, 9.546, 17.143], [7.872, 4.957, 20.775], [7.992, 8.902, 18.883]]}, "structure_after_r2SCAN": {"cell_angstrom": [10.5, 10.5, 31.0], "elements": "Si Si O O O Si O Si Si O O Si O O Si O O O O O O Si O O Si Si Si Si O O O Si O O O O Si O Si O O O O O Si O O O Si O O Si O Si O O Si O O O Si O Si O O O O O Si O Si O Hf O Hf O O O O O O O O O Hf Hf Hf Hf O O O O O O O Hf Hf Hf O O O O O Hf Hf O O O O Hf O Hf O O O Hf O Hf Hf O Hf O O Hf O O O O Hf Hf Hf O Hf O O O O O Hf O Hf O O O W O P O O W O P O O O O O O O O O O P O O O W O O P O W O O", "tags": "110100111011100001001011010000100110001000000011011111000101111100111011111111111121212121222112112221222221222212122122121212212121112121111222111111111111111111111111111111", "positions_angstrom": [[6.42, 5.085, 12.927], [5.732, 7.525, 9.712], [6.332, 1.3, 5.416], [5.814, 2.652, 9.86], [5.314, 8.679, 8.623], [4.929, 1.329, 6.269], [4.839, 1.896, 12.049], [7.184, 3.392, 10.422], [0.697, 0.355, 12.521], [9.841, 3.925, 7.143], [8.136, 2.385, 11.28], [8.248, 1.168, 12.351], [2.601, 4.937, 12.966], [1.359, 10.039, 5.662], [8.41, 9.022, 7.61], [3.289, 8.158, 5.843], [5.456, 6.79, 6.639], [6.753, 4.613, 11.401], [3.045, 9.826, 7.855], [9.927, 9.384, 7.181], [4.5, 6.622, 10.219], [8.284, 3.799, 7.604], [3.03, 2.533, 10.245], [9.795, 7.618, 14.125], [10.483, 0.13, 6.308], [10.278, 7.807, 12.576], [7.74, 1.018, 6.19], [6.879, 6.454, 7.334], [4.402, 2.863, 6.35], [0.426, 1.409, 7.178], [0.992, 1.079, 11.087], [3.821, 6.833, 6.622], [3.861, 0.31, 5.579], [6.257, 10.501, 17.931], [9.276, 5.737, 16.09], [8.003, 7.577, 7.005], [0.567, 2.962, 7.569], [3.082, 6.84, 8.1], [1.399, 2.546, 10.511], [7.867, 2.301, 7.177], [8.279, 9.181, 9.202], [9.19, 0.723, 5.436], [6.716, 6.516, 8.953], [3.444, 5.372, 5.995], [4.472, 10.071, 8.629], [1.948, 3.514, 6.995], [7.068, 1.415, 13.455], [4.368, 0.275, 10.085], [2.856, 9.693, 6.225], [0.609, 6.47, 12.102], [9.744, 0.977, 13.0], [3.441, 5.81, 9.295], [6.505, 8.243, 10.913], [5.613, 2.158, 13.435], [8.104, 3.951, 9.196], [0.556, 2.949, 9.187], [3.469, 4.04, 6.945], [0.61, 9.227, 12.436], [7.447, 10.14, 6.972], [4.502, 1.533, 14.445], [3.417, 0.348, 14.164], [1.987, 0.721, 13.476], [1.535, 5.202, 11.729], [9.346, 3.507, 17.851], [3.98, 4.497, 8.45], [5.157, 0.792, 7.803], [2.233, 5.489, 10.293], [7.928, 10.323, 11.531], [4.51, 1.866, 10.488], [7.414, 4.981, 6.909], [7.992, 8.913, 10.788], [9.066, 7.939, 11.492], [6.169, 4.17, 20.372], [5.247, 6.226, 12.915], [8.028, 1.551, 21.477], [6.695, 6.156, 16.347], [2.56, 0.324, 21.669], [9.712, 10.593, 21.949], [7.36, 10.269, 20.93], [2.582, 5.804, 19.92], [7.065, 2.188, 19.415], [9.584, 2.777, 21.86], [2.492, 9.768, 25.565], [5.651, 8.248, 21.827], [2.49, 3.084, 24.04], [5.271, 4.673, 16.632], [5.99, 8.332, 24.045], [6.074, 8.973, 20.052], [4.24, 6.929, 23.559], [6.164, 2.648, 21.817], [9.492, 9.764, 25.57], [7.74, 9.451, 23.753], [2.49, 1.708, 25.512], [8.992, 7.504, 20.758], [5.128, 2.545, 17.216], [4.242, 0.418, 25.137], [9.442, 9.499, 20.324], [0.424, 2.096, 18.334], [2.491, 6.958, 25.515], [0.741, 9.451, 23.75], [0.743, 6.93, 23.558], [1.289, 8.88, 16.351], [0.74, 4.201, 23.747], [5.99, 3.084, 24.04], [7.742, 0.417, 25.138], [2.488, 4.516, 25.566], [7.739, 6.931, 23.559], [2.539, 8.195, 21.78], [4.239, 1.68, 23.556], [7.741, 5.668, 25.138], [0.743, 1.679, 23.554], [9.491, 3.083, 24.039], [4.918, 5.188, 21.283], [5.992, 4.512, 25.569], [4.196, 8.2, 19.727], [4.24, 5.668, 25.141], [7.742, 1.679, 23.555], [2.618, 9.492, 20.156], [0.741, 5.667, 25.138], [9.491, 6.954, 25.513], [0.712, 1.543, 21.483], [4.241, 4.202, 23.752], [1.214, 0.857, 16.93], [9.491, 8.333, 24.044], [9.176, 8.254, 16.612], [4.244, 9.454, 23.748], [9.491, 1.703, 25.508], [1.53, 3.92, 18.431], [2.492, 8.334, 24.043], [3.929, 1.792, 21.476], [0.742, 0.418, 25.136], [1.71, 1.55, 19.666], [4.031, 6.954, 21.367], [0.734, 9.213, 19.696], [5.99, 9.762, 25.574], [3.682, 5.086, 17.794], [9.491, 4.514, 25.567], [4.699, 0.345, 19.971], [7.861, 7.231, 15.02], [4.926, 7.834, 15.396], [0.409, 7.062, 16.234], [5.992, 1.702, 25.507], [7.741, 4.202, 23.75], [5.988, 6.953, 25.515], [8.2, 4.718, 17.247], [8.98, 0.661, 16.892], [8.131, 6.473, 20.008], [6.736, 7.059, 19.702], [3.127, 10.346, 15.676], [5.566, 1.564, 18.648], [8.768, 6.105, 18.644], [2.804, 5.809, 14.247], [6.747, 8.217, 13.54], [6.531, 4.635, 18.364], [7.66, 5.702, 13.725], [2.892, 9.864, 18.06], [4.564, 2.816, 19.748], [3.894, 5.174, 15.098], [2.389, 2.891, 21.907], [4.178, 9.652, 13.333], [5.823, 3.745, 13.699], [1.473, 5.88, 14.993], [2.098, 10.098, 16.811], [1.434, 6.292, 17.728], [7.075, 9.246, 15.691], [7.234, 3.716, 16.14], [4.974, 7.97, 13.713], [3.071, 7.228, 13.725], [0.936, 3.705, 11.573], [2.309, 5.25, 18.545], [9.678, 1.195, 19.72], [8.07, 9.701, 17.079], [7.918, 5.165, 20.785], [8.062, 9.109, 18.836]]}, "run_times": ["melt and quench of 2 cells with the learned potential PET-MAD, 64 runs (174 atoms): 2,220 to 6,675 s each on 4 vCPUs (AMD EPYC, Intel Xeon).", "r²SCAN relaxation, 128 runs (174 atoms): 137 to 687 s each on 16 vCPUs (AMD EPYC, Intel Xeon).", "HSE06 single point, 4 runs (174 atoms): 412 to 804 s each on 16 vCPUs (AMD EPYC, Intel Xeon)."]}